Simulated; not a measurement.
{"film": "amorphous In–Ga–Zn oxide (In:Ga:Zn = 2:1:2)", "defect": "an added H₂ molecule", "series": "H₂ molecules in amorphous In–Ga–Zn oxide (In:Ga:Zn = 2:1:2), from site to site", "method": "Plane-wave PAW DFT in our DFT code, at the one k-point (¼, ¼, ¼) and at the film's own fixed lattice. r²SCAN found the structures, with the middle of a smooth cutoff at 330 eV in the searches and then at 540 eV. HSE06, DD-PBE0 and HISS are single points at those structures, at 510 eV. DD-PBE0 has 1/ε∞ = 0.265 of exact exchange, by the film's calculated ε∞, and HISS is a double range-separated hybrid. An even number of electrons was relaxed without spin, and then tested for a lower magnetic state in r²SCAN, but in the hybrids only at saddles with a narrow gap. \"HSE06, relaxed\" is no single point, but has each structure converged again in HSE06. At each charge DFT relaxed starting structures about the site, and for a full shell that stayed there a learned potential proposed more. The lowest form at the site was taken, which needn't be the lowest in the cell. Where hops were searched, it then settled, step by step, into any lower minimum that it reaches with its electrons kept, either over less than 0.2 eV or, if that minimum is no hop away, by a way no higher than its lowest hop. Values are for the settled form unless they say otherwise. Only intact H₂ was searched, and a split pair may lie lower. Its turning is treated as a harmonic vibration, which is crude in a wide void. A formation energy has the Fermi level at the conduction edge, counts O from ½O₂ and H from ½H₂ at rest, and has Kumagai and Oba's correction for a charge's images. A level (q/q′) is the Fermi level at which those charges tie. Levels are counted from the same method's conduction edge in the perfect cell, with its atoms at rest, so a negative one is in the gap and a positive one in the band. That edge is at Γ, from a 2×2×2 mesh. Electrons that spread over more than a quarter of the atoms are the band's, and give no value. Atoms' shares and charges, lengths and harmonic wavenumbers are r²SCAN's. A free energy adds the ideal gas and three modes for each atom that comes or goes, and no other change in the film's vibrations or edges. To see whether the glass itself had relaxed, each full shell's form was undone, with any missing O put back in the best of up to 25 holes. A form one hop away wasn't, and may include such a gain. It's the end of one of the lowest few hops, and others may end lower. In, Ga and Zn count as bonded to O within 2.65, 2.35 and 2.5 Å, and to H within 2.45, 2.2 and 2.25. A bond to O is broken or made if it passes that by 0.15 Å on both sides. Coordinates are in Å from the O, the vacant site, the H or the middle of two H.", "film's_making": "The film is modelled by 7 cubic, periodic and stoichiometric cells of 161 atoms, with no surface and no hydrogen of their own. A learned potential cooled each from a melt, at 10 K/ps from 1,900 to 700 K, at no pressure. 1 more of this film's cells was dropped for beginning to crystallise. r²SCAN relaxed the cells to zero pressure, though a cube keeps a shear stress of about 1 GPa, and aged them: it put a vacancy (neutral, and +2) or a proton at each O, or a hydride beside each metal atom, relaxed, undid that and relaxed again, and kept any form that was over 0.04 eV lower with no O–O or metal–metal bond. A wider search can still find lower ones. A sputtered or ALD film isn't made so, and its structure may differ.", "known_errors": "At 34 sites r²SCAN's search was repeated with twice the effort and another seed. Of their 60 forms, 49 kept their energy within 0.05 eV. Seven came out lower, by up to 0.4 eV (about 30% of r²SCAN's gap), and four higher, by up to 0.75. Forms in five compositions were relaxed again in cells eight times as large, in r²SCAN at the lower cutoff and with no new search. Some bare vacancies then gave their electrons to the band, and fell by 0.4 to 1.5 eV (30% of r²SCAN's gap or more), so the small cell can hold forms that a film wouldn't. They were all three neutral ones whose filled level lay within 0.3 eV of the conduction edge, three of 13 from there to 0.7, and seven of nine at +1 within 0.6, but none of 13 deeper forms. With electrons kept at the defect, 39 levels moved by 0.05 eV (root mean square; 4% of that gap), and 81 formation energies by 0.06, but 20 others, in which more than five atoms move over 0.5 Å, by 0.18 (15%). At the same structures, 16 r²SCAN levels differed in VASP by 0.04 eV, and 40 formation energies by 0.07 (root mean squares; 3 and 5% of the gap). From each method's conduction edge, 29 levels lay on average 0.57 eV higher in r²SCAN than in the RPA with G₀W₀'s edge, and 0.40 higher in HSE06 (19 and 14% of G₀W₀'s gap). DD-PBE0's and HISS's differed from the RPA's by 2 and 5% of it (root mean squares), though their gaps are 17% wider.", "lab_check": "We found no measured energy of H₂ in such a film, so that is unchecked. In crystalline ZnO, r²SCAN's harmonic H–H stretch was 1.4% under the one that measured lines imply.", "cell": {"atoms": "In28 Ga14 Zn28 O91", "side_Å": 12.76, "film's_density_g/cm³": 6.03}, "site": "cell 5, site 91, an O that was chosen beside its cell's widest void", "cell's_gap_eV": {"r²SCAN": 1.16, "HSE06": 2.26, "DD-PBE0": 3.1, "HISS": 3.17, "HSE06, relaxed": 2.3}, "charges": [{"charge": "0", "starting_structures": "33, of which 4 went to another place or bonding", "hydrogen_is": "H₂", "hydrogen": [{"nearest_O_Å": 2.231, "other_H_Å": 0.748, "Bader_charge_e": 0.02}, {"nearest_O_Å": 2.387, "other_H_Å": 0.748, "Bader_charge_e": -0.03}], "from_the_chosen_site_Å": 2.56, "film's_change": {"furthest_move": "O by 0.17 Å"}, "atoms_within_3.5_Å_xyz": "H 0.24 -0.16 0.24; H -0.24 0.16 -0.24; Zn -1.84 -1.49 -0.69; O 2.09 0.55 1.28; O -0.41 -1.80 -1.90; Zn 0.76 1.85 1.76; O -1.27 1.72 1.64; Zn -1.64 -0.12 2.17; O -2.40 0.31 -1.25; Ga 2.82 0.51 -0.42; O 1.13 -2.44 1.09; O 2.50 -1.12 -1.22; Zn -2.19 2.04 -0.05; O -2.23 -1.83 1.27; O 2.18 1.96 -1.32; In 1.21 -2.88 -1.05; O -1.04 2.68 -1.60; O -0.10 -0.66 3.25; In -1.39 1.13 -3.00", "H's_wavenumbers_cm⁻¹": [4280, 598, 525, 456, 345, 160], "formation_energy_eV": {"r²SCAN": 0.24, "HSE06": 0.36, "DD-PBE0": 0.35, "HISS": 0.31, "HSE06, relaxed": 0.36}, "to_add_for_a_free_energy_eV": {"for its H, against 0.05 bar of H₂": {"100 °C": 0.58, "250 °C": 0.79, "400 °C": 0.99}}}], "note_on_the_runs": "A run of rough relaxations has up to four, with the time of all and the steps of the longest.", "run_times": ["rough r²SCAN relaxations of a search, in our DFT code, 11 runs (161 to 163 atoms): 66 to 473 s each on 8 vCPUs (AMD EPYC).", "relaxations with a learned potential, and not DFT (163 atoms): 3 s on one shared H100.", "r²SCAN relaxation and single point, in our DFT code, 2 runs (161 to 163 atoms): 217 to 260 s each on 8 vCPUs (AMD EPYC).", "single points in HSE06, DD-PBE0, HISS, with the search for lower states, in our DFT code, 2 runs (161 to 163 atoms): 36 to 45 s each on one H200.", "HSE06 relaxation and single point, in our DFT code, 2 runs (161 to 163 atoms): 20 to 21 s each on one H200.", "r²SCAN force constants by finite differences, in our DFT code (163 atoms): 625 s on 8 vCPUs (AMD EPYC).", "the molecule H₂ in each method, in our DFT code (2 atoms): 104 s on one H200.", "single points in r²SCAN, HSE06, DD-PBE0, HISS, with the search for lower states, in our DFT code (161 atoms): 113 s on one H200.", "single points in HSE06, with the search for lower states, in our DFT code (161 atoms): 37 s on one H200."]}